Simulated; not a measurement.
{"formula": "K2CaCu6O2(AsO4)4", "space_group": "C2", "property": "relaxed structure and formation energy", "method": {"name": "r²SCAN", "program": "dft", "known_error": "On oxides and halides in our tests, it missed measured formation enthalpies by 0.07 eV per atom and volumes by 1% on average. Its competing phases and elements may have used any of our builds. Put on one zero, their energies agreed within 0.13 meV per atom in nine of ten, but about one magnetic run in fifty ended in another state."}, "notes": ["The hull is built from a list of measured and predicted phases of these elements, in the same method. Most of those were relaxed by a learned potential and then loosely by DFT, which in a few left the potential's cell as it was.", "In our tests the cohesive energies of 22 transition metals missed by 0.4 eV per atom on average, and a compound carries its elements' errors in proportion.", "A label such as Cu1 counts that element's sites, in the structure's order.", "Our list of phases has no other structure of this formula, so none was compared.", "Its gap is called direct or indirect in the zone of the magnetic cell, which is twice as large as the crystal's primitive cell and folds its bands.", "r²SCAN can choose the wrong magnetic order, or give one to a crystal that really has none."], "caution": "Some of these results are doubtful; see the notes after them.", "values": {"formation_energy_eV_per_atom": -1.4, "energy_above_hull_meV_per_atom": 6, "cohesive_energy_eV_per_atom": 4.3, "band_gap_eV": 1.08, "gap_is_direct": true, "least_direct_gap_eV": 1.08, "density_g_per_cm3": 4.3, "volume_Å3_per_atom": 13.55, "magnetic_order": "antiferromagnetic", "kind_of_order_is_decided_in_this_method": true, "net_moment_μB_per_formula_unit": 0.0, "dimensions_of_bonding": 3, "is_polar": true, "nearest_neighbours_Å": {"As–O": 1.67, "Cu–O": 1.9, "Ca–O": 2.28, "K–O": 2.64}, "neighbours": {"K": "9 O at 2.64 to 3.54 Å and 2 Cu at 3.48 and 3.50 Å [2 more O at 3.76 to 3.80 Å]", "Ca": "8 O at 2.28 to 2.72 Å [distorted CaO₈ triangular dodecahedron]", "Cu1": "6 O (2 at 1.95, 2 at 1.98 and 2 at 2.41 Å) [CuO₆ octahedron, uneven bonds, angles 78 to 95°]", "Cu2": "4 O (2 at 1.90 and 2 at 1.93 Å) [CuO₄ square, angles 85 to 93°]", "Cu3": "5 O at 1.93 to 2.21 Å [CuO₅ trigonal bipyramid]", "Cu4": "5 O (4 at 1.93 to 2.02 and 1 at 2.38 Å)", "As1 and As2": "4 O at 1.67 to 1.73 Å [AsO₄ tetrahedron, angles 101 to 116°]", "O1": "1 As at 1.71 Å, 2 Cu at 2.03 and 2.41 Å and 1 Ca at 2.48 Å", "O2": "1 As at 1.67 Å, 1 Ca at 2.28 Å and 1 K at 2.75 Å", "O3": "1 As at 1.73 Å, 2 Cu at 1.93 and 1.98 Å and 1 K at 3.41 Å", "O4": "4 Cu at 1.90 to 1.96 Å", "O5": "1 As at 1.70 Å, 1 Cu at 1.93 Å (As–O–Cu 128°), 1 Ca at 2.72 Å and 2 K at 3.50 and 3.54 Å", "O6": "1 As at 1.68 Å, 1 Cu at 2.05 Å (As–O–Cu 112°) and 1 Ca at 2.69 Å", "O7": "1 As at 1.69 Å, 1 Cu at 1.94 Å (As–O–Cu 127°) and 2 K at 2.80 and 3.01 Å", "O8": "1 As at 1.70 Å, 2 Cu at 2.02 and 2.21 Å and 1 K at 2.64 Å", "O9": "1 As at 1.70 Å, 2 Cu at 1.97 and 2.38 Å and 2 K at 3.13 and 3.17 Å"}, "shortest_distances_of_other_pairs_Å": {"Cu–Cu": 2.75, "K–As": 3.43, "Ca–Cu": 3.55}, "lowest_mixture_of_other_formulas": [{"formula": "KCu4(AsO4)3", "space_group": "C2/c", "share_of_atoms": 0.43, "formation_energy_eV_per_atom": -1.208, "structure_is_from": "the Materials Project"}, {"formula": "K2CaAs2O7", "space_group": "P2_1/c", "share_of_atoms": 0.258, "formation_energy_eV_per_atom": -2.067, "structure_is_from": "the Materials Project"}, {"formula": "CuO", "space_group": "C2/c", "share_of_atoms": 0.215, "formation_energy_eV_per_atom": -0.771, "structure_is_from": "the Materials Project"}, {"formula": "CaAs2O6", "space_group": "P-31m", "share_of_atoms": 0.097, "formation_energy_eV_per_atom": -1.935, "structure_is_from": "the Materials Project"}], "energy_above_that_mixture_meV_per_atom": 6}, "structure": {"cell": {"a": 17.356, "b": 5.657, "c": 8.571, "beta": 92.89}, "sites": [["K", "4c", 0.2042, 0, 0.7926], ["Ca", "2a", 0, 0.0576, 0], ["Cu", "2b", 0, 0.3, 0.5], ["Cu", "2b", 0, 0.7861, 0.5], ["Cu", "4c", 0.0831, 0.5218, 0.23], ["Cu", "4c", 0.1771, 0.4604, 0.5253], ["As", "4c", 0.0898, 0.5161, 0.8501], ["As", "4c", 0.1461, 0.004, 0.3514], ["O", "4c", 0.0169, 0.3345, 0.7799], ["O", "4c", 0.0634, 0.7992, 0.8467], ["O", "4c", 0.0743, 0.0372, 0.4821], ["O", "4c", 0.0735, 0.5494, 0.4557], ["O", "4c", 0.11, 0.3987, 0.0301], ["O", "4c", 0.1123, 0.8666, 0.1882], ["O", "4c", 0.1707, 0.4806, 0.75], ["O", "4c", 0.1759, 0.2849, 0.3204], ["O", "4c", 0.2166, 0.8421, 0.4451]], "relaxed_in": "r²SCAN", "before_relaxation": {"source": "a calculated one from the Materials Cloud three-dimensional crystals database, as copied in the data set Massive Atomic Diversity", "space_group": "C2", "cell": {"a": 17.421, "b": 5.625, "c": 8.657, "beta": 92.51}, "sites": [["K", "4c", 0.2027, 0, 0.7822], ["Ca", "2a", 0, 0.0627, 0], ["Cu", "2b", 0, 0.3042, 0.5], ["Cu", "2b", 0, 0.7818, 0.5], ["Cu", "4c", 0.0823, 0.524, 0.2259], ["Cu", "4c", 0.1768, 0.4639, 0.5232], ["As", "4c", 0.0889, 0.5172, 0.8481], ["As", "4c", 0.1465, 0.0019, 0.3503], ["O", "4c", 0.0146, 0.3316, 0.7768], ["O", "4c", 0.0639, 0.8098, 0.846], ["O", "4c", 0.0708, 0.0359, 0.4801], ["O", "4c", 0.0731, 0.5523, 0.451], ["O", "4c", 0.1078, 0.3907, 0.029], ["O", "4c", 0.1146, 0.8595, 0.1837], ["O", "4c", 0.171, 0.4776, 0.7449], ["O", "4c", 0.1749, 0.2934, 0.3194], ["O", "4c", 0.2173, 0.8391, 0.4513]]}}, "notes_on_the_results": {"notes": ["DFT reaches this structure both by itself and after a learned potential has taken the relaxation's first steps. No distortion of lower symmetry was looked for, except any that an order of spins or orbitals brings, so the crystal may be unstable against one.", "Through its 8 O, Ca shares edges with 2 Cu and 2 As, and corners with 4 Cu and 4 As. Through its 4 to 6 O, each Cu shares edges with 0 to 1 Ca and 1 to 4 Cu, and corners with 0 to 2 Ca, 1 to 4 Cu (Cu–O–Cu 110 to 138°) and 2 to 4 As. Through its 4 O, As1 shares an edge with 1 Ca, and corners with 1 Ca and 4 Cu. Through its 4 O, As2 shares corners with 1 Ca and 7 Cu. That count leaves out K.", "The formation energy is relative to bcc K, fcc Ca, fcc Cu, black As (not its usual form) and O₂ molecules.", "Without a U, the gap in r²SCAN of a compound with moments on an open d shell can be several times too narrow."]}, "run_times": {"relaxation_and_ground_state": ["The learned potential PET-MAD, first guess at the structure, which DFT may not use (31 atoms): 18 s on 4 vCPUs (AMD EPYC).", "r²SCAN single point, 130 runs: from 11 s (31 atoms, 50 k-points, light settings) to 3.5 min (62 atoms, 60 k-points, spin-polarised) on 16 vCPUs, summing to 82 min.", "r²SCAN relaxation, 10 runs (spin-polarised): from 36 s (31 atoms, 50 k-points, 3 steps) to 78 s (31 atoms, 50 k-points, 9 steps) on 16 vCPUs (AMD EPYC), summing to 9.2 min.", "r²SCAN single point with band energies, 2 runs (62 atoms, 60 k-points, spin-polarised): 3.3 min (bands at 7 k-points) and 6.5 min (bands at 82 k-points) on 16 vCPUs (AMD EPYC).", "Together these used 27 vCPU-hours."]}}